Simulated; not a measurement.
{"material": "V₂AlC on CdSe(0001)", "family": "metallic compounds on III–V and II–VI semiconductors", "design": {"semiconductor": "CdSe", "face": "(0001)", "contact": "V2AlC"}, "name": "V₂AlC on CdSe(0001)", "semiconductor": "CdSe", "semiconductor_face": "(0001)", "contact": "V2AlC", "contact_structure": "MAX phase", "contact_space_group": "P6_3/mmc", "spin": "none, so any magnetic order is left out", "terminating_element": null, "segregated_element": null, "method": "Periodic cells of alternating semiconductor and contact, each with two interfaces and its own orientation of the contact, which takes the strain. The learned potential PET-MAD chose each cell's endings and arrangement. Our DFT code then relaxed all but the semiconductor's middle in r²SCAN (PAW, 480 eV). A barrier joins r²SCAN's Fermi level to the bulk's HSE06 band edges through the electrostatic potential in that middle, with spin–orbit coupling in the valence edge. It is the named face's, and the interface energy is the mean of that face's and the opposite one's. The interface energy is against the bulk semiconductor and the strained contact, whose strain energy is the learned potential's, at the chemical potentials given, which are in the middle of any range that is left free, and against the pure element for any added atoms. That with no reservoir has each cell at the potentials that favour it least, of those that the two crystals allow. A relaxation has settled once its forces are under 0.12 eV/Å and the next step promises under 0.03 eV, or once they are under 0.35 eV/Å and two steps have gained under 0.03 eV.", "check_against_measurements": {"summary": "This method failed its comparison with measurements on such contacts. Against 47 published barriers of cleanly laid contacts on III–V crystals, nearly all pure metals and two on an antimony-covered face, it was 0.30 eV off (root mean square), and 0.19 eV too low on average. The difference between two contacts on one crystal was 0.22 eV off, which is worse than the 0.17 eV of predicting none, though the difference between two semiconductors under one metal did beat that. These compounds, the ordered alloys and interface energies are unchecked. So these values are this method's, and aren't known to be a real contact's.", "properties": {}}, "notes": ["on this polar face the barrier is rough, as the potential's slope in the semiconductor's middle is followed in a straight line to the face", "every interface is clean and at 0 K; the search lets the outer 3 to 4 Å of each crystal mix, which for a reactive metal can take up most or all of the contact, as that may be only 11 Å thick", "the search is short and can miss the lowest arrangement, and the barriers have no image lowering or band bending", "the k-mesh is shifted to leave out the zone's centre, so states at a band's very edge aren't sampled; a negative barrier means that the Fermi level lies in the band, and its size is rough", "VASP supplied the band edges' small steps from the k-mesh to the true extrema, and the spin–orbit shift", "the search could add or remove outer atoms, so the element that meets the contact needn't be the one that usually ends this face", "the comparison with measurements above has no II–VI crystal; in a separate one, electron barriers on ZnS, ZnTe and CdTe were nearly 0.4 eV too low"], "caution": "Some of these results are doubtful; see the notes after them.", "electron_barrier_eV": -0.63, "hole_barrier_eV": 2.04, "hse06_band_gap_eV": 1.41, "interface_energy_J_per_m2": 0.09, "interface_energy_with_no_reservoir_J_per_m2": 1.7, "values_are": "means over the cells", "cells_without_a_result": 0, "barrier_standard_error_eV": 0.1, "barrier_standard_error_is": "from the 0.14 eV by which such a contact's cells usually scatter", "chemical_potentials_against_the_elements_eV": {"Cd": -0.76, "Se": -0.76, "V": -0.41, "Al": -0.82, "C": -0.82}, "cells": [{"contact_face": "(0001)", "contact_strains_percent": [0.4, 0.4], "area_angstrom2": 65.4, "formula": "C36Al27Cd27Se35V72", "electron_barrier_eV": -0.66, "hole_barrier_eV": 2.07, "interface_energy_J_per_m2": 0.07, "rough_electron_barrier_at_the_opposite_face_eV": 0.13, "depth_of_the_deepest_atom_whose_bonding_differs_from_the_bulks_angstrom": 3.4, "k_mesh": [4, 4, 1], "largest_force_eV_per_angstrom": 0.03, "relaxation_settled": true, "thickest_mixed_layer_angstrom": 0.0, "contact_atoms": 135, "contact_atoms_over_3.6_angstrom_from_the_semiconductors": 99, "structure_from_the_learned_potential": {"lattice_angstrom": [[8.692, 0.0, 0.0], [-4.346, 7.528, 0.0], [1.243, -3.321, 49.964]], "species": ["V", "V", "V", "V", "V", "V", "V", "V", "V", "C", "C", "C", "C", "C", "C", "C", "C", "C", "V", "V", "V", "V", "V", "V", "V", "V", "V", "Se", "Se", "Se", "Se", "Se", "Cd", "Cd", "Cd", "Se", "Se", "Se", "Se", "Cd", "Cd", "Cd", "Cd", "Se", "Se", "Se", "Se", "Cd", "Cd", "Cd", "Cd", "Se", "Se", "Se", "Se", "Cd", "Cd", "Cd", "Cd", "Se", "Se", "Se", "Se", "Cd", "Cd", "Cd", "Cd", "Se", "Se", "Se", "Se", "Cd", "Cd", "Cd", "Cd", "Se", "Se", "Se", "Se", "Cd", "Cd", "Cd", "Cd", "Se", "Se", "Se", "Se", "Se", "Se", "V", "V", "V", "V", "V", "V", "V", "V", "V", "C", "C", "C", "C", "C", "C", "C", "C", "C", "V", "V", "V", "V", "V", "V", "V", "V", "V", "Al", "Al", "Al", "Al", "Al", "Al", "Al", "Al", "Al", "V", "V", "V", "V", "V", "V", "V", "V", "V", "C", "C", "C", "C", "C", "C", "C", "C", "C", "V", "V", "V", "V", "V", "V", "V", "V", "V", "Al", "Al", "Al", "Al", "Al", "Al", "Al", "Al", "Al", "V", "V", "V", "V", "V", "V", "V", "V", "V", "C", "C", "C", "C", "C", "C", "C", "C", "C", "V", "V", "V", "V", "V", "V", "V", "V", "V", "Al", "Al", "Al", "Al", "Al", "Al", "Al", "Al", "Al"], "cartesian_positions_angstrom": [[-1.829, 3.844, -16.547], [1.094, 3.853, -16.54], [3.97, 3.812, -16.52], [-3.273, 6.394, -16.523], [2.525, 6.398, -16.515], [-0.369, 6.413, -16.499], [5.422, 1.333, -16.482], [2.53, 1.335, -16.483], [-0.367, 1.321, -16.478], [-0.363, 3.032, -15.474], [-1.834, 5.534, -15.435], [3.973, 5.515, -15.427], [1.08, 5.545, -15.411], [5.445, 2.996, -15.393], [2.505, 3.006, -15.381], [3.973, 0.531, -15.332], [1.072, 0.507, -15.333], [6.887, 0.524, -15.324], [-0.383, 4.684, -14.392], [5.416, 4.689, -14.368], [2.527, 4.712, -14.354], [1.044, 2.202, -14.261], [6.929, 2.232, -14.258], [-1.833, 7.196, -14.245], [1.101, 7.228, -14.235], [3.972, 2.207, -14.23], [3.981, 7.107, -14.225], [2.416, 1.398, -12.419], [2.392, 6.146, -12.411], [5.553, 1.55, -12.401], [-3.113, 5.996, -12.397], [-0.234, 3.481, -12.364], [-0.355, 6.424, -11.782], [3.752, 3.789, -11.718], [-0.346, 0.84, -11.628], [2.346, 3.746, -9.4], [-0.077, 7.317, -9.324], [6.411, 3.756, -9.447], [-0.052, 0.189, -9.165], [2.19, 6.221, -8.417], [4.421, 2.379, -8.39], [-2.298, 6.156, -8.392], [-0.061, 2.76, -8.404], [2.173, 6.273, -5.757], [4.346, 2.509, -5.757], [-2.173, 6.273, -5.757], [0.0, 2.509, -5.757], [0.0, 0.0, -4.877], [6.519, 3.764, -4.877], [0.0, 7.528, -4.877], [2.173, 3.764, -4.877], [0.0, 0.0, -2.212], [6.519, 3.764, -2.212], [0.0, 7.528, -2.212], [2.173, 3.764, -2.212], [2.173, 6.273, -1.332], [4.346, 2.509, -1.332], [-2.173, 6.273, -1.332], [0.0, 2.509, -1.332], [2.173, 6.273, 1.332], [4.346, 2.509, 1.332], [-2.173, 6.273, 1.332], [0.0, 2.509, 1.332], [0.0, 0.0, 2.212], [6.519, 3.764, 2.212], [0.0, 7.528, 2.212], [2.173, 3.764, 2.212], [0.0, 0.0, 4.877], [6.519, 3.764, 4.877], [0.0, 7.528, 4.877], [2.173, 3.764, 4.877], [2.173, 6.273, 5.757], [4.346, 2.509, 5.757], [-2.173, 6.273, 5.757], [0.0, 2.509, 5.757], [2.185, 6.184, 8.467], [4.388, 2.478, 8.426], [-2.216, 6.306, 8.475], [0.083, 2.564, 8.439], [6.556, 3.763, 9.161], [4.379, -0.043, 9.217], [8.622, 0.058, 9.217], [2.287, 3.702, 9.435], [-0.654, 5.614, 11.884], [2.19, 2.211, 11.89], [3.735, 4.834, 11.888], [5.106, 0.55, 11.899], [6.612, 3.149, 11.903], [8.358, 0.394, 11.949], [6.698, 1.363, 13.612], [-0.619, 3.936, 13.719], [0.808, 6.418, 13.722], [3.732, 1.402, 13.729], [5.183, 3.912, 13.733], [2.412, 3.841, 13.744], [0.908, 1.355, 13.777], [-2.024, 6.397, 13.774], [3.808, 6.375, 13.778], [0.892, 4.715, 14.786], [5.218, 2.215, 14.797], [-0.564, 2.218, 14.799], [2.325, 7.224, 14.8], [-0.584, 7.234, 14.835], [-2.025, 4.731, 14.836], [-3.473, 7.233, 14.903], [2.328, 2.226, 14.929], [3.767, 4.714, 14.932], [6.677, 3.025, 15.93], [5.245, 0.549, 15.93], [0.85, 3.071, 15.944], [2.294, 5.572, 15.946], [8.084, 0.562, 15.958], [-0.55, 5.546, 15.976], [2.338, 0.541, 15.985], [5.231, 5.548, 15.988], [3.797, 3.036, 15.987], [-2.017, 6.394, 18.136], [0.864, 1.385, 18.125], [3.762, 6.404, 18.125], [-0.58, 3.883, 18.122], [6.661, 1.383, 18.12], [0.875, 6.405, 18.123], [5.233, 3.879, 18.133], [3.785, 1.373, 18.133], [2.313, 3.894, 18.125], [5.218, 5.558, 20.294], [8.115, 0.54, 20.294], [2.321, 5.558, 20.294], [6.669, 3.047, 20.299], [5.221, 0.539, 20.299], [-0.574, 5.557, 20.296], [3.77, 3.049, 20.294], [2.322, 0.54, 20.294], [0.872, 3.049, 20.294], [-3.474, 7.232, 21.415], [-0.575, 2.214, 21.419], [2.322, 7.232, 21.419], [-2.025, 4.723, 21.417], [5.219, 2.214, 21.419], [-0.576, 7.232, 21.417], [3.77, 4.723, 21.416], [2.321, 2.214, 21.416], [0.873, 4.723, 21.418], [-2.023, 6.396, 22.538], [0.875, 1.377, 22.538], [3.772, 6.396, 22.538], [-0.574, 3.887, 22.539], [6.67, 1.377, 22.54], [0.874, 6.395, 22.539], [5.22, 3.887, 22.538], [3.771, 1.377, 22.538], [2.324, 3.886, 22.538], [5.219, 5.558, 24.705], [8.117, 0.539, 24.706], [2.322, 5.558, 24.705], [6.668, 3.048, 24.705], [5.219, 0.539, 24.706], [-0.576, 5.558, 24.705], [3.77, 3.048, 24.705], [2.321, 0.539, 24.705], [0.873, 3.048, 24.705], [-2.023, 6.392, 26.874], [0.875, 1.372, 26.876], [3.772, 6.392, 26.874], [-0.574, 3.881, 26.873], [6.67, 1.372, 26.875], [0.875, 6.391, 26.874], [5.221, 3.881, 26.873], [3.772, 1.372, 26.875], [2.324, 3.881, 26.873], [-3.472, 7.228, 27.996], [-0.574, 2.208, 27.996], [2.324, 7.228, 27.994], [-2.023, 4.718, 27.993], [5.221, 2.208, 27.995], [-0.575, 7.228, 27.994], [3.772, 4.719, 27.993], [2.323, 2.208, 27.995], [0.874, 4.719, 27.992], [5.222, 5.555, 29.115], [8.119, 0.534, 29.121], [2.324, 5.554, 29.115], [6.671, 3.046, 29.116], [5.222, 0.534, 29.118], [-0.573, 5.555, 29.116], [3.773, 3.046, 29.115], [2.325, 0.535, 29.12], [0.876, 3.047, 29.116], [-2.022, 6.381, 31.287], [0.875, 1.386, 31.276], [3.77, 6.377, 31.286], [-0.575, 3.891, 31.282], [6.66, 1.373, 31.276], [0.873, 6.38, 31.289], [5.217, 3.891, 31.277], [3.777, 1.377, 31.278], [2.32, 3.891, 31.282]]}, "structure_relaxed_in_r2scan": {"lattice_angstrom": [[8.692, 0.0, 0.0], [-4.346, 7.528, 0.0], [1.235, -3.327, 49.892]], "species": ["V", "V", "V", "V", "V", "V", "V", "V", "V", "C", "C", "C", "C", "C", "C", "C", "C", "C", "V", "V", "V", "V", "V", "V", "V", "V", "V", "Se", "Se", "Se", "Se", "Se", "Cd", "Cd", "Cd", "Se", "Se", "Se", "Se", "Cd", "Cd", "Cd", "Cd", "Se", "Se", "Se", "Se", "Cd", "Cd", "Cd", "Cd", "Se", "Se", "Se", "Se", "Cd", "Cd", "Cd", "Cd", "Se", "Se", "Se", "Se", "Cd", "Cd", "Cd", "Cd", "Se", "Se", "Se", "Se", "Cd", "Cd", "Cd", "Cd", "Se", "Se", "Se", "Se", "Cd", "Cd", "Cd", "Cd", "Se", "Se", "Se", "Se", "Se", "Se", "V", "V", "V", "V", "V", "V", "V", "V", "V", "C", "C", "C", "C", "C", "C", "C", "C", "C", "V", "V", "V", "V", "V", "V", "V", "V", "V", "Al", "Al", "Al", "Al", "Al", "Al", "Al", "Al", "Al", "V", "V", "V", "V", "V", "V", "V", "V", "V", "C", "C", "C", "C", "C", "C", "C", "C", "C", "V", "V", "V", "V", "V", "V", "V", "V", "V", "Al", "Al", "Al", "Al", "Al", "Al", "Al", "Al", "Al", "V", "V", "V", "V", "V", "V", "V", "V", "V", "C", "C", "C", "C", "C", "C", "C", "C", "C", "V", "V", "V", "V", "V", "V", "V", "V", "V", "Al", "Al", "Al", "Al", "Al", "Al", "Al", "Al", "Al"], "cartesian_positions_angstrom": [[-1.818, 3.852, -16.554], [1.101, 3.856, -16.555], [3.987, 3.83, -16.53], [-3.253, 6.395, -16.516], [2.535, 6.398, -16.515], [-0.362, 6.417, -16.497], [5.44, 1.351, -16.484], [2.536, 1.35, -16.487], [-0.355, 1.328, -16.47], [-0.359, 3.047, -15.496], [-1.811, 5.536, -15.441], [3.987, 5.525, -15.448], [1.089, 5.545, -15.438], [5.447, 3.014, -15.404], [2.522, 3.02, -15.406], [3.982, 0.535, -15.36], [1.076, 0.522, -15.339], [6.904, 0.532, -15.338], [-0.357, 4.682, -14.405], [5.424, 4.702, -14.398], [2.547, 4.717, -14.396], [1.05, 2.242, -14.257], [6.927, 2.254, -14.253], [-1.824, 7.206, -14.254], [1.099, 7.225, -14.257], [3.976, 2.209, -14.247], [3.981, 7.115, -14.253], [2.423, 1.423, -12.441], [2.37, 6.116, -12.428], [5.54, 1.528, -12.431], [-3.084, 6.005, -12.406], [-0.287, 3.435, -12.37], [-0.354, 6.415, -11.803], [3.793, 3.794, -11.757], [-0.332, 0.796, -11.659], [2.334, 3.723, -9.401], [-0.088, 7.292, -9.299], [6.389, 3.73, -9.418], [-0.071, 0.166, -9.142], [2.18, 6.193, -8.437], [4.39, 2.348, -8.402], [-2.33, 6.147, -8.412], [-0.056, 2.746, -8.435], [2.173, 6.273, -5.757], [4.346, 2.509, -5.757], [-2.173, 6.273, -5.757], [0.0, 2.509, -5.757], [0.0, 0.0, -4.877], [6.519, 3.764, -4.877], [0.0, 7.528, -4.877], [2.173, 3.764, -4.877], [0.0, 0.0, -2.212], [6.519, 3.764, -2.212], [0.0, 7.528, -2.212], [2.173, 3.764, -2.212], [2.173, 6.273, -1.332], [4.346, 2.509, -1.332], [-2.173, 6.273, -1.332], [0.0, 2.509, -1.332], [2.173, 6.273, 1.332], [4.346, 2.509, 1.332], [-2.173, 6.273, 1.332], [0.0, 2.509, 1.332], [0.0, 0.0, 2.212], [6.519, 3.764, 2.212], [0.0, 7.528, 2.212], [2.173, 3.764, 2.212], [0.0, 0.0, 4.877], [6.519, 3.764, 4.877], [0.0, 7.528, 4.877], [2.173, 3.764, 4.877], [2.173, 6.273, 5.757], [4.346, 2.509, 5.757], [-2.173, 6.273, 5.757], [0.0, 2.509, 5.757], [2.191, 6.182, 8.448], [4.401, 2.48, 8.417], [-2.186, 6.298, 8.467], [0.088, 2.557, 8.431], [6.569, 3.758, 9.236], [4.397, -0.036, 9.278], [8.646, 0.039, 9.235], [2.297, 3.703, 9.493], [-0.586, 5.566, 11.93], [2.194, 2.204, 11.905], [3.728, 4.832, 11.907], [5.117, 0.519, 11.922], [6.627, 3.144, 11.928], [8.365, 0.386, 11.948], [6.672, 1.371, 13.63], [-0.634, 3.932, 13.756], [0.803, 6.421, 13.758], [3.719, 1.376, 13.739], [5.193, 3.93, 13.744], [2.387, 3.851, 13.755], [0.902, 1.362, 13.76], [-2.023, 6.394, 13.825], [3.795, 6.37, 13.765], [0.892, 4.71, 14.831], [5.2, 2.222, 14.804], [-0.566, 2.206, 14.82], [2.331, 7.225, 14.824], [-0.583, 7.228, 14.87], [-2.024, 4.729, 14.87], [-3.469, 7.228, 14.897], [2.327, 2.22, 14.939], [3.766, 4.712, 14.946], [6.675, 3.026, 15.934], [5.241, 0.545, 15.935], [0.848, 3.059, 15.957], [2.299, 5.574, 15.96], [8.098, 0.551, 15.951], [-0.56, 5.549, 15.997], [2.324, 0.542, 15.984], [5.219, 5.555, 15.987], [3.791, 3.035, 15.986], [-2.023, 6.394, 18.144], [0.864, 1.38, 18.133], [3.763, 6.4, 18.133], [-0.589, 3.88, 18.136], [6.661, 1.38, 18.127], [0.87, 6.408, 18.136], [5.232, 3.882, 18.14], [3.779, 1.366, 18.14], [2.307, 3.892, 18.131], [5.222, 5.556, 20.29], [8.118, 0.538, 20.292], [2.324, 5.557, 20.292], [6.668, 3.047, 20.292], [5.221, 0.54, 20.292], [-0.572, 5.556, 20.29], [3.772, 3.048, 20.29], [2.324, 0.538, 20.29], [0.874, 3.047, 20.292], [-3.475, 7.232, 21.407], [-0.577, 2.213, 21.408], [2.32, 7.232, 21.408], [-2.026, 4.723, 21.408], [5.216, 2.214, 21.409], [-0.578, 7.232, 21.408], [3.768, 4.722, 21.407], [2.32, 2.214, 21.407], [0.871, 4.722, 21.408], [-2.031, 6.398, 22.523], [0.867, 1.38, 22.524], [3.764, 6.397, 22.525], [-0.582, 3.888, 22.524], [6.662, 1.379, 22.524], [0.867, 6.398, 22.525], [5.212, 3.888, 22.524], [3.764, 1.38, 22.524], [2.315, 3.889, 22.525], [5.221, 5.557, 24.679], [8.119, 0.539, 24.679], [2.323, 5.556, 24.679], [6.67, 3.046, 24.679], [5.221, 0.539, 24.679], [-0.574, 5.557, 24.678], [3.772, 3.047, 24.679], [2.323, 0.539, 24.68], [0.875, 3.048, 24.679], [-2.03, 6.398, 26.834], [0.869, 1.379, 26.837], [3.765, 6.397, 26.834], [-0.58, 3.888, 26.833], [6.664, 1.378, 26.835], [0.867, 6.397, 26.834], [5.215, 3.887, 26.831], [3.765, 1.378, 26.836], [2.317, 3.887, 26.833], [-3.474, 7.232, 27.952], [-0.577, 2.212, 27.951], [2.321, 7.231, 27.95], [-2.026, 4.722, 27.947], [5.219, 2.213, 27.95], [-0.578, 7.231, 27.95], [3.769, 4.722, 27.947], [2.322, 2.212, 27.953], [0.871, 4.722, 27.946], [5.22, 5.554, 29.062], [8.119, 0.537, 29.069], [2.323, 5.554, 29.062], [6.672, 3.048, 29.064], [5.223, 0.537, 29.066], [-0.575, 5.555, 29.061], [3.776, 3.049, 29.065], [2.324, 0.536, 29.071], [0.878, 3.05, 29.066], [-2.031, 6.376, 31.219], [0.868, 1.394, 31.215], [3.769, 6.375, 31.217], [-0.578, 3.891, 31.216], [6.654, 1.385, 31.214], [0.87, 6.384, 31.219], [5.218, 3.893, 31.217], [3.782, 1.387, 31.211], [2.318, 3.891, 31.219]]}}, {"contact_face": "(0001)", "contact_strains_percent": [-1.4, -1.4], "area_angstrom2": 49.1, "formula": "C21Al14Cd20Se25V42", "electron_barrier_eV": -0.6, "hole_barrier_eV": 2.01, "interface_energy_J_per_m2": 0.12, "rough_electron_barrier_at_the_opposite_face_eV": 0.66, "depth_of_the_deepest_atom_whose_bonding_differs_from_the_bulks_angstrom": 3.5, "k_mesh": [4, 4, 1], "largest_force_eV_per_angstrom": 0.079, "relaxation_settled": true, "thickest_mixed_layer_angstrom": 0.0, "contact_atoms": 77, "contact_atoms_over_3.6_angstrom_from_the_semiconductors": 50, "structure_from_the_learned_potential": {"lattice_angstrom": [[0.0, 7.528, 0.0], [-6.519, -3.764, 0.0], [-0.639, -2.775, 43.601]], "species": ["V", "V", "V", "V", "V", "V", "V", "C", "C", "C", "C", "C", "C", "C", "V", "V", "V", "V", "V", "V", "V", "Se", "Se", "Se", "Cd", "Cd", "Se", "Se", "Se", "Cd", "Cd", "Cd", "Se", "Se", "Se", "Cd", "Cd", "Cd", "Se", "Se", "Se", "Cd", "Cd", "Cd", "Se", "Se", "Se", "Cd", "Cd", "Cd", "Se", "Se", "Se", "Cd", "Cd", "Cd", "Se", "Se", "Se", "Cd", "Cd", "Cd", "Se", "Se", "Se", "Se", "V", "V", "V", "V", "V", "V", "V", "C", "C", "C", "C", "C", "C", "C", "V", "V", "V", "V", "V", "V", "V", "Al", "Al", "Al", "Al", "Al", "Al", "Al", "V", "V", "V", "V", "V", "V", "V", "C", "C", "C", "C", "C", "C", "C", "V", "V", "V", "V", "V", "V", "V", "Al", "Al", "Al", "Al", "Al", "Al", "Al"], "cartesian_positions_angstrom": [[-6.247, 0.959, -16.577], [-5.276, -1.78, -16.568], [-4.369, 3.106, -16.568], [-3.434, 0.397, -16.565], [-0.665, -0.145, -16.566], [-1.611, 2.571, -16.56], [-2.524, 5.245, -16.544], [-0.028, 3.088, -15.513], [-1.895, 0.95, -15.435], [-4.697, 1.486, -15.427], [-0.975, 5.78, -15.404], [-5.615, 4.173, -15.399], [-3.756, -1.213, -15.386], [-2.818, 3.624, -15.362], [-5.047, -0.149, -14.358], [-0.357, 1.52, -14.346], [-5.928, 2.594, -14.317], [-3.182, 1.966, -14.282], [-1.223, 4.167, -14.265], [-2.205, -0.654, -14.256], [-4.003, 4.671, -14.23], [-6.421, -0.774, -12.407], [-2.379, 5.282, -12.405], [-4.481, 2.966, -12.388], [-0.597, 0.164, -11.844], [-3.767, 0.276, -11.818], [-0.076, -0.005, -9.305], [-4.28, 0.003, -9.286], [-2.176, 3.709, -9.408], [-6.587, -1.218, -8.437], [-2.175, 6.11, -8.399], [-4.291, 2.555, -8.432], [-6.519, -1.255, -5.757], [-2.173, 6.273, -5.757], [-4.346, 2.509, -5.757], [-4.346, 0.0, -4.877], [0.0, 0.0, -4.877], [-2.173, 3.764, -4.877], [-4.346, 0.0, -2.212], [0.0, 0.0, -2.212], [-2.173, 3.764, -2.212], [-6.519, -1.255, -1.332], [-2.173, 6.273, -1.332], [-4.346, 2.509, -1.332], [-6.519, -1.255, 1.332], [-2.173, 6.273, 1.332], [-4.346, 2.509, 1.332], [-4.346, 0.0, 2.212], [0.0, 0.0, 2.212], [-2.173, 3.764, 2.212], [-4.346, 0.0, 4.877], [0.0, 0.0, 4.877], [-2.173, 3.764, 4.877], [-6.519, -1.255, 5.757], [-2.173, 6.273, 5.757], [-4.346, 2.509, 5.757], [-6.514, -1.228, 8.456], [-2.156, 6.282, 8.423], [-4.355, 2.501, 8.459], [-2.17, 3.787, 9.243], [0.005, 7.533, 9.262], [-4.338, 0.002, 9.291], [-0.543, 0.634, 11.863], [-6.258, 1.317, 11.871], [-2.862, 3.799, 11.894], [-3.765, -0.622, 11.91], [-4.036, 5.185, 13.685], [-6.006, 2.976, 13.712], [-2.202, -0.161, 13.724], [-1.261, 4.589, 13.735], [-5.025, 0.333, 13.763], [-3.147, 2.474, 13.82], [-0.373, 1.926, 13.832], [-2.527, 5.706, 14.811], [-4.399, 3.539, 14.832], [-5.319, -1.292, 14.865], [-3.459, 0.841, 14.898], [-1.619, 3.008, 14.915], [-0.652, 0.334, 14.925], [-6.267, 1.408, 14.923], [-1.005, 6.24, 16.009], [-5.588, -2.908, 16.012], [-3.771, -0.776, 16.018], [-4.708, 1.936, 16.027], [-2.856, 4.111, 16.032], [-0.048, 3.56, 16.037], [-1.917, 1.385, 16.064], [-2.227, -0.221, 18.211], [-3.158, 2.482, 18.208], [-5.01, 0.324, 18.203], [-0.351, 1.935, 18.207], [-4.085, -2.364, 18.211], [-5.952, 3.013, 18.199], [-1.295, 4.629, 18.205], [-3.775, -0.753, 20.391], [-4.708, 1.935, 20.388], [-0.05, 3.548, 20.388], [-1.912, 1.398, 20.388], [-5.638, -2.906, 20.391], [-0.981, 6.236, 20.391], [-2.844, 4.086, 20.39], [-3.465, 0.862, 21.529], [-4.397, 3.549, 21.531], [-6.259, 1.398, 21.531], [-1.602, 3.012, 21.53], [-5.328, -1.29, 21.53], [-0.672, 0.323, 21.531], [-2.534, 5.7, 21.532], [-2.223, -0.214, 22.674], [-3.153, 2.474, 22.672], [-5.016, 0.324, 22.672], [-0.36, 1.937, 22.674], [-4.085, -2.366, 22.674], [-5.948, 3.011, 22.674], [-1.291, 4.626, 22.675], [-3.779, -0.756, 24.852], [-4.7, 1.931, 24.85], [-0.048, 3.555, 24.852], [-1.92, 1.402, 24.854], [-5.637, -2.908, 24.854], [-0.985, 6.234, 24.858], [-2.846, 4.079, 24.857]]}, "structure_relaxed_in_r2scan": {"lattice_angstrom": [[0.0, 7.528, 0.0], [-6.519, -3.764, 0.0], [-0.637, -2.773, 43.56]], "species": ["V", "V", "V", "V", "V", "V", "V", "C", "C", "C", "C", "C", "C", "C", "V", "V", "V", "V", "V", "V", "V", "Se", "Se", "Se", "Cd", "Cd", "Se", "Se", "Se", "Cd", "Cd", "Cd", "Se", "Se", "Se", "Cd", "Cd", "Cd", "Se", "Se", "Se", "Cd", "Cd", "Cd", "Se", "Se", "Se", "Cd", "Cd", "Cd", "Se", "Se", "Se", "Cd", "Cd", "Cd", "Se", "Se", "Se", "Cd", "Cd", "Cd", "Se", "Se", "Se", "Se", "V", "V", "V", "V", "V", "V", "V", "C", "C", "C", "C", "C", "C", "C", "V", "V", "V", "V", "V", "V", "V", "Al", "Al", "Al", "Al", "Al", "Al", "Al", "V", "V", "V", "V", "V", "V", "V", "C", "C", "C", "C", "C", "C", "C", "V", "V", "V", "V", "V", "V", "V", "Al", "Al", "Al", "Al", "Al", "Al", "Al"], "cartesian_positions_angstrom": [[-6.256, 0.957, -16.566], [-5.286, -1.776, -16.57], [-4.375, 3.091, -16.551], [-3.443, 0.393, -16.545], [-0.679, -0.149, -16.548], [-1.603, 2.554, -16.554], [-2.524, 5.223, -16.53], [-0.033, 3.086, -15.509], [-1.894, 0.941, -15.432], [-4.694, 1.481, -15.416], [-0.973, 5.782, -15.399], [-5.619, 4.173, -15.408], [-3.754, -1.214, -15.397], [-2.823, 3.616, -15.371], [-5.069, -0.158, -14.36], [-0.361, 1.521, -14.333], [-5.91, 2.592, -14.33], [-3.151, 1.963, -14.282], [-1.217, 4.151, -14.263], [-2.208, -0.65, -14.245], [-4.015, 4.687, -14.249], [-6.427, -0.756, -12.387], [-2.368, 5.288, -12.394], [-4.478, 2.975, -12.387], [-0.643, 0.191, -11.864], [-3.716, 0.297, -11.837], [-0.058, -0.007, -9.308], [-4.29, 0.004, -9.291], [-2.17, 3.725, -9.389], [-6.584, -1.224, -8.452], [-2.174, 6.136, -8.41], [-4.284, 2.55, -8.444], [-6.519, -1.255, -5.757], [-2.173, 6.273, -5.757], [-4.346, 2.509, -5.757], [-4.346, 0.0, -4.877], [0.0, 0.0, -4.877], [-2.173, 3.764, -4.877], [-4.346, 0.0, -2.212], [0.0, 0.0, -2.212], [-2.173, 3.764, -2.212], [-6.519, -1.255, -1.332], [-2.173, 6.273, -1.332], [-4.346, 2.509, -1.332], [-6.519, -1.255, 1.332], [-2.173, 6.273, 1.332], [-4.346, 2.509, 1.332], [-4.346, 0.0, 2.212], [0.0, 0.0, 2.212], [-2.173, 3.764, 2.212], [-4.346, 0.0, 4.877], [0.0, 0.0, 4.877], [-2.173, 3.764, 4.877], [-6.519, -1.255, 5.757], [-2.173, 6.273, 5.757], [-4.346, 2.509, 5.757], [-6.526, -1.237, 8.444], [-2.173, 6.288, 8.412], [-4.355, 2.512, 8.447], [-2.162, 3.797, 9.277], [-0.004, 7.516, 9.29], [-4.361, 0.013, 9.299], [-0.495, 0.654, 11.88], [-6.271, 1.304, 11.875], [-2.897, 3.747, 11.888], [-3.748, -0.62, 11.904], [-4.035, 5.186, 13.686], [-5.992, 2.961, 13.713], [-2.189, -0.164, 13.737], [-1.279, 4.575, 13.751], [-5.027, 0.332, 13.746], [-3.142, 2.483, 13.862], [-0.376, 1.905, 13.873], [-2.522, 5.708, 14.834], [-4.4, 3.547, 14.858], [-5.315, -1.294, 14.876], [-3.462, 0.854, 14.898], [-1.612, 3.008, 14.947], [-0.658, 0.329, 14.959], [-6.27, 1.394, 14.938], [-0.997, 6.236, 16.019], [-5.597, -2.895, 16.021], [-3.768, -0.758, 16.017], [-4.708, 1.938, 16.034], [-2.854, 4.117, 16.033], [-0.038, 3.559, 16.041], [-1.924, 1.388, 16.075], [-2.23, -0.228, 18.218], [-3.159, 2.484, 18.219], [-5.009, 0.316, 18.213], [-0.351, 1.93, 18.214], [-4.084, -2.363, 18.216], [-5.953, 3.007, 18.206], [-1.291, 4.624, 18.212], [-3.771, -0.747, 20.383], [-4.703, 1.941, 20.38], [-0.046, 3.555, 20.38], [-1.91, 1.403, 20.381], [-5.634, -2.901, 20.38], [-0.976, 6.243, 20.38], [-2.839, 4.094, 20.382], [-3.466, 0.859, 21.521], [-4.397, 3.547, 21.522], [-6.259, 1.396, 21.52], [-1.603, 3.009, 21.522], [-5.329, -1.293, 21.521], [-0.671, 0.32, 21.522], [-2.534, 5.698, 21.523], [-2.228, -0.224, 22.661], [-3.161, 2.463, 22.66], [-5.023, 0.314, 22.664], [-0.366, 1.926, 22.662], [-4.093, -2.374, 22.661], [-5.954, 2.999, 22.662], [-1.296, 4.616, 22.662], [-3.777, -0.754, 24.827], [-4.697, 1.928, 24.826], [-0.05, 3.554, 24.827], [-1.919, 1.402, 24.827], [-5.637, -2.907, 24.828], [-0.985, 6.238, 24.829], [-2.846, 4.08, 24.83]]}}], "notes_on_the_results": {"notes": ["in cells 1 and 2 the two interfaces together are rich in the semiconductor's anions, as the search could choose among a face's endings and add atoms; a real contact with fewer to draw on could have another barrier", "at electron barriers under 0.16 eV the Fermi level is inside r²SCAN's own conduction band, whose electrons may hold the barrier up", "the search could add or remove atoms at the chemical potentials given, as if from a reservoir, and the interface energy includes what that gained; had the two crystals been their only source, with pure elements left over, the same cells would give 1.70 J/m², or less if those elements reacted in turn", "the calculated gap is 0.2 to 0.4 eV narrower than the measured one"]}, "run_times": ["structure search with the learned potential PET-MAD, 2 runs (122 to 197 atoms): 594 to 1,130 s each on 16 vCPUs (AMD EPYC).", "r²SCAN relaxation in our DFT code, 2 runs (122 to 197 atoms): 91 to 360 s each on 16 vCPUs (AMD EPYC).", "r²SCAN single point in our DFT code (197 atoms): 630 s on 60 vCPUs (AMD EPYC).", "r²SCAN single point in our DFT code (122 atoms): 147 s on 16 vCPUs (AMD EPYC)."]}